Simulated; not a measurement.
{"formula": "MoS2", "space_group": "R3m", "property": "barrier to an ion's migration", "of": {"ion": "S", "charge": -2, "mechanism": "vacancy", "path": "the easiest"}, "method": {"name": "r²SCAN+rVV10 in a supercell, on paths from nudged elastic bands in the learned potential PET-MAD", "program": "The DFT code, with UPET 0.3.1 and ASE 3.30 for the paths", "known_error": "For doubly charged ions in crystals without moments we have compared only four barriers with measurements, which plain r²SCAN missed by 0.1 to 0.3 eV, three of them too low."}, "caution": "Some of these results are doubtful; see the notes after them.", "values": {"barrier_eV": null}, "structure": {"cell": {"a": 3.175, "c": 18.585}, "sites": [["Mo", "3a", 0, 0, 0], ["S", "3a", 0, 0, 0.2497], ["S", "3a", 0, 0, 0.417]], "relaxed_in": "r²SCAN+rVV10", "starting_structure": "a measured one from the Crystallography Open Database"}, "ground_state": {"method": "r²SCAN+rVV10", "program": "dft", "energy_above_hull_meV_per_atom": 0, "magnetic_order": "none"}, "notes_on_the_results": {"notes": ["No barrier is given, since with the charge of S as a simple ion, the vacancy's supercell has an empty level that is no higher than the top of the crystal's valence band, so the vacancy wouldn't keep that charge in r²SCAN+rVV10.", "The search ran in the learned potential PET-MAD, in a supercell of 48 atoms that repeats every 9.6 Å, with the crystal's lattice held. The vacancy is made by removing S²⁻, against a uniform background charge.", "As the potential relaxes it, without DFT, the vacancy is lowest at S2. It is as low at S1. In r²SCAN+rVV10, with the potential's correction for the cell's size, S1 is the lowest, and S2 is 0.01 eV higher.", "Energies are counted from the vacancy's lowest form, and the potential's values, with the same correction for the cell's size, are in brackets. Those come from structures that the potential relaxed and DFT didn't. The vacancy's hop calculated in r²SCAN+rVV10 is one from S2 to S2, of 3.18 Å along a, with its saddle at 1.67 eV (1.96).", "The potential's own energies, on structures that it relaxed and DFT didn't, give 1.96 eV. Taken as they stand, DFT's give a path in the ab plane at 1.67 eV, which includes −0.01 eV for the cell's size, from structures that the potential relaxed and DFT didn't. That figure fails a check, so it may be far off, and doesn't count as a value.", "In the supercell the potential has 1.97 eV for the saddle that limits its own easiest path, and on the same structures, with no atom moved, a second potential, PET-OMat, has 1.91 eV.", "The remaining notes are on the crystal's structure and ground state.", "At its size, the gap in r²SCAN+rVV10 is typically 20 to 40% too narrow, by our tests, and can be under half the real one."]}, "run_times": {"this_property": ["The learned potential PET-MAD, relaxations and nudged elastic bands for a vacancy's hops (47 atoms, at least 6 paths, minima and saddles relaxed again with 191 atoms): 3.3 min on 16 vCPUs (AMD EPYC).", "The learned potential PET-MAD, finite-difference Hessian to precondition DFT's steps, 3 runs (47 atoms): 51 to 52 s each on 4 vCPUs (AMD EPYC), summing to 2.6 min.", "r²SCAN+rVV10 single point, 7 runs (47 atoms, 1 k-point, charged cell): 47 s to 2.2 min each on 4 vCPUs (AMD EPYC), summing to 8.6 min.", "Together these used 98 vCPU-minutes."]}}